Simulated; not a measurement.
{"material": "C2/c Cu₆Sn₅(001) on Fd-3m YRh₂(110)", "family": "joints between two conductors", "design": {"substrate": "YRh2", "film": "Cu6Sn5", "fit": 1}, "method": "One abrupt interface between two stoichiometric slabs in vacuum, at 0 K, with the film strained to the substrate. Indices are on the axes of each space group's standard setting. Each crystal was relaxed beforehand in r²SCAN+rVV10 in VASP. The learned potential PET-MAD ranked its faces and endings, and with D3 chose the arrangement, and but for magnetic metals and some other magnets set the film's thinning and inner displacements and each slab's far face, which DFT holds as they are. r²SCAN+rVV10 in our DFT code (PAW, 480 eV, dipole correction) relaxed up to 6 Å on each side of the interface, and the same atoms of each slab alone, for up to three pairs of endings. The values are those of the pair with the highest work of separation less the cost of its two cuts, which is the potential's less what the bare slabs gain in DFT.", "check_against_measurements": {"summary": "The works were compared with published values for 30 pairs. The 6 pairs of solid elements, whose values rest on estimated surface energies, were 0.27 J/m² off (root mean square), but the 24 of a metal on a carbide, nitride or boride, mostly measured as liquid drops and then raised by 28% (the median by which the solid metals' calculated surface energies exceed their liquids' measured surface tensions), were 1.3 J/m² too high on average, and their differences hardly beat predicting none (1.15 against 1.26 J/m²). The work functions of 41 faces, nearly all of elements, were 0.31 eV off, and 0.11 eV too low on average. Works between other compounds, and the distance, are unchecked. About a fifth of the library was added after this comparison: most of its magnets, ordered alloys and semimetals, every crystal of over 24 atoms, and those with Pr, Nd or a noble gas.", "properties": {"work of separation": {"bar": "missed, with an error in a change of 1.18 J/m², against a bar of 0.45 and 1.44 for predicting no change", "least_change_taken_as_resolved": "1.45 J/m²"}, "contact potential": {"bar": "missed, with an error in a change of 0.41 eV, against a bar of 0.30 and 0.82 for predicting no change", "least_change_taken_as_resolved": "0.45 eV"}}}, "warnings": ["Nothing tests how far the two crystals would react in time, or whether this interface could be grown. Other faces, endings or oxygen contents can give very different values."], "caution": "Some of these results are doubtful; see the notes after them.", "substrate": {"formula": "YRh2", "space_group": "Fd-3m", "lattice_lengths_A": [7.482, 7.482, 7.482], "face": "(110)", "cells_in_the_ending": 1, "outer_planes_before_relaxing": "Rh₂, Y₂Rh₂ at 1.3 Å, Rh₂ at 2.6 Å", "on_the_relaxed_bare_face": "each element's outermost atom lies at a depth of 0.0 Å for Rh and 1.0 Å for Y", "bare_work_function_eV": 4.17}, "film": {"formula": "Cu6Sn5", "space_group": "C2/c", "lattice_lengths_A": [10.944, 7.237, 9.824], "face": "(001)", "cells_in_the_ending": 1, "outer_planes_before_relaxing": "Cu, Sn at 0.3 Å, Cu at 0.9 Å, CuSn at 1.4 Å", "on_the_relaxed_bare_face": "each element's outermost atom lies at a depth of 0.0 Å for Sn and 0.1 Å for Cu", "note": "The lattice lengths are the unstrained crystal's, and the bare levels the strained film's.", "bare_work_function_eV": 4.48}, "fit": "2 cells of Cu₆Sn₅(001) on 2 of YRh₂(110), with [010] along [001], in 79.2 Å² and 126 atoms; the film is strained by +3.4% and −3.3% in the plane and +0.1% along its normal", "values": {"work_of_separation_J_per_m2": 3.08, "shortest_distance_across_A": 2.47, "contact_potential_eV": 0.3}, "standard_errors": {}, "definitions": {"work_of_separation_J_per_m2": "The energy to part the interface into two relaxed slabs, with the film still strained.", "shortest_distance_across_A": "The shortest distance between an atom of the substrate and one of the film.", "contact_potential_eV": "The film's work function less the substrate's, on the bare faces that join."}, "search": ["the learned potential PET-MAD, with D3's dispersion, relaxed 96 placings of 9 pairs of endings, and has a work of separation of 3.32 J/m² for this one", "YRh₂ ends, before relaxing and in one cell of its face, in Rh₂, Y₂Rh₂ at 1.3 Å, Rh₂ at 2.6 Å", "Cu₆Sn₅ ends, before relaxing and in one cell of its face, in Cu, Sn at 0.3 Å, Cu at 0.9 Å, CuSn at 1.4 Å"], "other_endings": ["in the same DFT with Cu₆Sn₅ ending in CuSn, Sn at 0.6 Å, Cu at 1.3 Å, Sn at 1.7 Å, which ranks 0.14 J/m² behind: contact potential +0.35 eV and work of separation 2.93 J/m², with a bare work function of 4.52 eV for Cu₆Sn₅ and Cu–Rh nearest across (its joined cell's furthest atom, of Cu, moved 2.36 Å; less sure, for a rearranged joined cell and a rearranged bare slab)", "in the same DFT with Cu₆Sn₅ ending in Cu, CuSn at 0.9 Å, Sn at 1.3 Å, Cu at 2.1 Å, which ranks 0.29 J/m² behind: contact potential +0.34 eV and work of separation 2.83 J/m², with a bare work function of 4.52 eV for Cu₆Sn₅ and Cu–Rh nearest across (its joined cell's furthest atom, of Sn, moved 1.46 Å; less sure, for a rearranged joined cell and a rearranged bare slab)"], "bonding": "shortest distance across 2.47 Å (Cu–Rh, the film's atom first); contacts within 1.17 times their covalent radii and 0.7 Å of both atoms' shortest: Cu–Rh 24.0 per nm² at 2.47–2.99 Å, Sn–Rh 11.4 per nm² at 2.54–3.04 Å, Cu–Y 10.1 per nm² at 2.88–3.28 Å, Sn–Y 3.8 per nm² at 3.06–3.18 Å", "structure": {"cell_A": [[0.0, 7.482, 0.0], [-10.581, 0.0, 0.0], [0.0, 0.0, 40.32]], "symbols": "Y Y Rh Rh Rh Rh Y Y Rh Rh Rh Rh Y Y Rh Rh Rh Rh Y Y Rh Rh Rh Rh Y Y Rh Rh Rh Rh Y Y Rh Rh Rh Rh Y Y Rh Rh Rh Rh Y Y Rh Rh Rh Rh Y Y Rh Rh Rh Rh Y Y Rh Rh Rh Rh Sn Cu Sn Cu Sn Cu Cu Sn Cu Sn Cu Sn Cu Sn Cu Sn Cu Cu Sn Cu Sn Cu Sn Cu Sn Cu Sn Cu Cu Sn Cu Sn Cu Sn Cu Sn Cu Sn Cu Cu Sn Cu Sn Cu Sn Cu Sn Cu Sn Cu Cu Sn Cu Sn Cu Sn Cu Sn Cu Sn Cu Cu Sn Cu Sn Cu", "substrate_atoms": 60, "positions_from_the_learned_potential_A": [[-5.28, 2.0, 7.11], [-2.64, 7.34, 7.11], [-1.32, 4.67, 7.19], [-3.96, 4.68, 7.19], [-2.64, 2.75, 8.23], [-5.29, 6.6, 8.23], [-2.64, 5.59, 9.71], [-5.29, 3.76, 9.71], [-3.96, 0.93, 9.6], [-1.32, 0.94, 9.6], [-5.29, 6.55, 10.9], [-2.64, 2.8, 10.9], [-5.29, 1.87, 12.27], [-2.65, 0.0, 12.27], [-1.32, 4.68, 12.27], [-3.97, 4.68, 12.27], [-2.65, 2.81, 13.59], [-5.29, 6.55, 13.59], [-2.62, 5.63, 14.95], [-5.29, 3.78, 14.79], [-3.95, 0.95, 14.91], [-1.33, 0.92, 14.91], [-5.24, 6.58, 16.22], [-2.56, 2.76, 16.28], [-5.29, 1.9, 17.35], [-2.55, 7.29, 17.78], [-1.32, 4.62, 17.86], [-3.97, 4.61, 17.39], [-2.88, 2.63, 18.94], [-5.38, 6.4, 18.82], [-10.57, 2.0, 7.11], [-7.93, 7.34, 7.11], [-6.61, 4.67, 7.19], [-9.25, 4.68, 7.19], [-7.93, 2.75, 8.23], [-10.58, 6.6, 8.23], [-7.93, 5.59, 9.71], [-10.58, 3.76, 9.71], [-9.25, 0.93, 9.6], [-6.61, 0.94, 9.6], [-10.58, 6.55, 10.9], [-7.94, 2.8, 10.9], [0.0, 1.87, 12.27], [-7.94, 0.0, 12.27], [-6.61, 4.68, 12.27], [-9.26, 4.68, 12.27], [-7.94, 2.81, 13.59], [0.0, 6.55, 13.59], [-7.95, 5.65, 14.88], [-0.01, 3.77, 14.93], [-9.28, 0.9, 14.94], [-6.64, 0.92, 14.9], [-0.05, 6.55, 16.33], [-8.0, 2.77, 16.21], [-0.02, 1.93, 17.54], [-7.93, 7.4, 17.69], [-6.61, 4.66, 17.32], [-9.22, 4.74, 17.49], [-7.82, 2.9, 18.83], [-10.44, 6.69, 19.14], [-10.06, 3.49, 33.21], [-3.7, 4.88, 32.75], [-7.82, 6.09, 32.85], [-1.38, 4.81, 31.93], [-5.77, 3.64, 31.83], [-9.69, 5.06, 31.02], [-3.29, 3.61, 30.58], [-8.52, 2.6, 30.59], [-7.41, 5.04, 30.18], [-6.11, 7.32, 29.59], [-5.11, 4.82, 29.28], [-9.39, 6.08, 28.48], [-2.89, 4.81, 28.23], [-7.02, 3.57, 27.95], [-0.67, 4.79, 27.17], [-4.96, 6.0, 26.86], [-8.95, 4.62, 26.25], [-7.82, 2.28, 25.8], [-7.82, 7.08, 25.8], [-6.68, 4.62, 25.35], [-5.37, 2.33, 24.83], [-4.41, 4.83, 24.42], [-8.54, 3.63, 23.64], [-2.16, 4.82, 23.44], [-6.31, 6.05, 22.93], [-10.51, 4.82, 22.41], [-4.24, 3.79, 21.93], [-7.58, 5.33, 19.8], [-6.89, 0.03, 20.76], [-7.07, 2.68, 21.29], [-5.44, 3.88, 19.54], [-10.05, 4.04, 19.9], [-3.3, 5.09, 19.74], [-4.77, 7.23, 33.21], [-8.99, 1.14, 32.75], [-2.53, 2.35, 32.85], [-6.67, 1.07, 31.93], [-0.48, 7.38, 31.83], [-4.4, 1.31, 31.02], [-8.58, 7.35, 30.58], [-3.23, 6.34, 30.59], [-2.12, 1.3, 30.18], [-0.81, 3.58, 29.59], [-10.41, 1.08, 29.28], [-4.09, 2.34, 28.48], [-8.18, 1.07, 28.23], [-1.72, 7.31, 27.95], [-5.96, 1.05, 27.17], [-10.25, 2.26, 26.86], [-3.66, 0.88, 26.25], [-2.53, 6.02, 25.8], [-2.53, 3.34, 25.8], [-1.39, 0.88, 25.35], [-0.08, 6.04, 24.78], [-9.65, 1.0, 24.45], [-3.39, 7.28, 23.73], [-7.47, 1.0, 23.42], [-0.82, 2.4, 23.19], [-5.21, 1.17, 22.53], [-9.26, 7.0, 21.91], [-2.76, 1.46, 21.86], [-1.75, 3.65, 21.08], [-1.72, 6.48, 21.13], [-0.95, 1.39, 20.23], [-4.45, 0.87, 20.12], [-9.1, 1.21, 20.06]], "relaxed_positions_A": [[-5.28, 2.0, 7.11], [-2.64, 7.34, 7.11], [-1.32, 4.67, 7.19], [-3.96, 4.68, 7.19], [-2.64, 2.75, 8.23], [-5.29, 6.6, 8.23], [-2.64, 5.59, 9.71], [-5.29, 3.76, 9.71], [-3.96, 0.93, 9.6], [-1.32, 0.94, 9.6], [-5.29, 6.55, 10.9], [-2.64, 2.8, 10.9], [-5.29, 1.87, 12.27], [-2.65, 0.0, 12.27], [-1.32, 4.68, 12.27], [-3.97, 4.68, 12.27], [-2.65, 2.81, 13.59], [-5.29, 6.55, 13.59], [-2.62, 5.64, 14.98], [-5.28, 3.77, 14.84], [-3.95, 0.95, 14.89], [-1.33, 0.93, 14.9], [-5.25, 6.58, 16.19], [-2.59, 2.77, 16.23], [-5.29, 1.9, 17.42], [-2.54, 7.28, 17.85], [-1.31, 4.61, 17.76], [-3.97, 4.63, 17.41], [-2.84, 2.65, 18.91], [-5.36, 6.43, 18.81], [-10.57, 2.0, 7.11], [-7.93, 7.34, 7.11], [-6.61, 4.67, 7.19], [-9.25, 4.68, 7.19], [-7.93, 2.75, 8.23], [-10.58, 6.6, 8.23], [-7.93, 5.59, 9.71], [-10.58, 3.76, 9.71], [-9.25, 0.93, 9.6], [-6.61, 0.94, 9.6], [-10.58, 6.55, 10.9], [-7.94, 2.8, 10.9], [0.0, 1.87, 12.27], [-7.94, 0.0, 12.27], [-6.61, 4.68, 12.27], [-9.26, 4.68, 12.27], [-7.94, 2.81, 13.59], [0.0, 6.55, 13.59], [-7.94, 5.65, 14.91], [-0.01, 3.77, 14.96], [-9.27, 0.91, 14.92], [-6.62, 0.93, 14.88], [-0.05, 6.56, 16.27], [-7.98, 2.77, 16.18], [-0.02, 1.91, 17.57], [-7.92, 7.39, 17.73], [-6.6, 4.66, 17.35], [-9.22, 4.71, 17.47], [-7.86, 2.9, 18.82], [-10.45, 6.67, 19.04], [-10.06, 3.5, 33.29], [-3.7, 4.89, 32.83], [-7.82, 6.09, 32.93], [-1.39, 4.82, 32.01], [-5.77, 3.64, 31.91], [-9.69, 5.06, 31.1], [-3.29, 3.62, 30.67], [-8.52, 2.6, 30.68], [-7.41, 5.05, 30.26], [-6.11, 7.33, 29.67], [-5.12, 4.82, 29.37], [-9.39, 6.09, 28.56], [-2.89, 4.82, 28.31], [-7.02, 3.58, 28.03], [-0.67, 4.79, 27.26], [-4.96, 6.01, 26.94], [-8.96, 4.63, 26.34], [-7.82, 2.28, 25.88], [-7.83, 7.08, 25.88], [-6.69, 4.63, 25.43], [-5.39, 2.3, 24.89], [-4.4, 4.8, 24.52], [-8.53, 3.6, 23.69], [-2.19, 4.82, 23.49], [-6.27, 6.08, 23.07], [-10.53, 4.82, 22.5], [-4.28, 3.73, 22.0], [-7.62, 5.34, 19.79], [-6.83, -0.02, 20.79], [-7.1, 2.62, 21.29], [-5.47, 3.91, 19.59], [-10.11, 4.01, 19.91], [-3.3, 5.06, 19.8], [-4.77, 7.24, 33.29], [-8.99, 1.15, 32.83], [-2.53, 2.35, 32.93], [-6.68, 1.08, 32.01], [-0.48, 7.38, 31.91], [-4.4, 1.32, 31.1], [-8.58, 7.36, 30.67], [-3.23, 6.35, 30.68], [-2.12, 1.3, 30.26], [-0.82, 3.59, 29.67], [-10.41, 1.08, 29.37], [-4.1, 2.35, 28.56], [-8.18, 1.07, 28.31], [-1.73, 7.32, 28.03], [-5.96, 1.05, 27.26], [-10.25, 2.27, 26.94], [-3.67, 0.89, 26.34], [-2.53, 6.02, 25.88], [-2.54, 3.34, 25.88], [-1.4, 0.89, 25.43], [-0.08, 6.06, 24.85], [-9.65, 1.03, 24.54], [-3.38, 7.27, 23.81], [-7.51, 0.97, 23.43], [-0.84, 2.42, 23.29], [-5.22, 1.15, 22.59], [-9.17, 6.83, 21.8], [-2.73, 1.42, 21.92], [-1.77, 3.62, 21.15], [-1.7, 6.48, 21.16], [-0.94, 1.38, 20.24], [-4.42, 0.88, 20.16], [-9.1, 1.18, 20.07]], "largest_force_eV_per_A": 0.032}, "notes_on_the_results": {"warnings": ["The joined cell has rearranged, moving an atom of Cu in Cu₆Sn₅ by 1.8 Å, and another search could end elsewhere."]}, "run_times": ["structure search with the learned potential PET-MAD and D3 (126 atoms): 491 s on 16 vCPUs (AMD EPYC).", "r²SCAN+rVV10 relaxation of a slab in our DFT code, 7 runs (60 to 126 atoms): 51 to 538 s each on 16 vCPUs (AMD EPYC, Intel Xeon).", "r²SCAN+rVV10 single point of a slab in our DFT code, 7 runs (60 to 126 atoms): 70 to 698 s each on 16 vCPUs (AMD EPYC, Intel Xeon)."]}